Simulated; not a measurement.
{"formula": "CaAlTaO5", "space_group": "C2/c", "property": "point defect", "of": {"defect": "Ta on Al's site"}, "method": {"name": "DD-RSH-CAM supercell at one k-point, with the atoms held where r²SCAN left them after a search in PBEsol, and corrected for its size", "program": "VASP 6.6.1, with our DFT code for the band gap and the permittivities, and pydefect 0.10.1 for the correction"}, "notes": ["Charges from +2 to 0 were calculated, in a supercell of 80 atoms whose images lie 10.3 Å apart. There, at one mean-value k-point, away from Γ, VASP relaxed eleven defect structures with PBEsol, and then, with r²SCAN, the best at each charge that the defect held. A relaxation stops, often at its first step in the second functional, once it is predicted to gain under 4 meV more in the first or 8 meV in the second, and that gain is counted. One that runs out of steps may have up to 50 meV left. The size correction (after Kumagai and Oba) uses a static permittivity of 12 to 55 by axis.", "Each charge's spin was chosen at a k-point that splits degenerate levels, and in PBEsol unless another came close there, so a higher one may be the true one. Only the nearest neighbours are listed, so longer bonds may be left out.", "The remaining notes are on the crystal's structure and ground state.", "In a wide-gap oxide of Ti, V, Nb, Ta, Mo or W, the gap in r²SCAN is typically 0 to 15% below the measured edge of absorption, by our tests."], "caution": "Some of these results are doubtful; see the notes after them.", "structure": {"cell": {"a": 6.719, "b": 8.939, "c": 7.368, "beta": 114.4}, "sites": [["Ca", "4e", 0, 0.3325, 0.25], ["Al", "4e", 0, 0.6835, 0.25], ["Ta", "4a", 0, 0, 0], ["O", "4e", 0, 0.0744, 0.25], ["O", "8f", 0.1037, 0.2038, 0.6128], ["O", "8f", 0.1913, 0.4419, 0.9127]], "relaxed_in": "r²SCAN", "starting_structure": "a calculated one from the Materials Project"}, "values": {"host_band_gap_eV": 7.27, "stable_charges": [2, 0], "further_charges_may_be_stable": true, "transition_levels": [{"charges": "+2/0", "above_valence_band_eV": 5.62, "below_conduction_band_eV": 1.65}]}, "ground_state": {"method": "r²SCAN", "program": "our DFT code", "energy_above_hull_meV_per_atom": 7, "magnetic_order": "none"}, "notes_on_the_results": {"notes": ["VASP then ran DD-RSH-CAM on four of the defect's structures and on the perfect cell, with the atoms held. Those are the states that were stable in r²SCAN or might become so, with any other spin that lay lowest in PBEsol but that neither of the two could hold, and the hybrid hasn't tested any other charge. The valence-band top is the perfect cell's highest level, moved by r²SCAN's step from its k-point to the true top, and the gap of 7.3 eV is DD-RSH-CAM's by our DFT code. These values leave out spin–orbit coupling, which narrows the ground state's gap by 0.05 eV. DD-RSH-CAM's share of exact exchange falls from 100% at short range to 27% at long range, which is the inverse of the crystal's electronic permittivity, and is half way between at 0.3 Å. Where a band edge is made of d levels whose shell isn't full, DD-RSH-CAM's gap can be far too wide: by 1 to 3 eV in the monoxides from MnO to NiO (Liu et al., 2020, J. Phys.: Condens. Matter 32, 015502). In our tests it is 0.7 eV too wide in TiO₂, whose shell is empty, and in LiCoO₂, whose cobalt has no moment, it is 6.5 eV where HSE06 gives 4.2.", "As the Fermi level rises through the gap, the defect's charge goes from +2 to 0. (+2/0) lies 5.62 eV above the valence-band top and 1.65 eV below the conduction-band bottom. It takes more than one electron at once (negative U), and there the charge +1 lies 0.31 eV higher. No negative state was found to be stable in the gap.", "Counting from the valence-band top, the study from r²SCAN's energies, in HSE06's gap of 5.5 eV, has (+2/0) at 4.45 eV. That puts (+2/0) 1.09 eV below HSE06's conduction-band bottom.", "At a charge of +2, it has 4 O at 1.85 to 1.87 Å, where Al had 4 O at 1.76 Å. At a charge of 0, it has 4 O at 1.88 to 1.93 Å, where Al had 4 O at 1.76 Å.", "At a charge of +2, DD-RSH-CAM leaves a force of 1.3 eV/Å, net of any in the perfect cell, on an atom, so that state might gain up to some tenths of an eV by relaxing.", "Where Ta has a partly filled d or f shell, its levels are less sure, since its structures and spins come from semilocal functionals, and a hybrid too can misplace such a shell. No run was made at a negative charge, since the search stops where PBEsol shows no level of the defect's own for more electrons, so such a state isn't ruled out."], "on_the_method": {"known_error": "This sort of defect wasn't checked systematically, but donors' levels deeper than 0.1 eV were 0.4 eV from measured ones on average, and anion vacancies' 0.2 eV."}}, "run_times": {"this_property": ["Our DFT code, r²SCAN DFPT permittivity and Born charges with their ground state (16 atoms, 48 k-points, further k-points of its own for the field's response): 12 s on 16 vCPUs (AMD EPYC).", "Our DFT code, RPA@r²SCAN dielectric matrix at one q-point with its ground state (16 atoms, 3 k-points, 841 empty bands, 150 eV screening cutoff): 13 s on 16 vCPUs (AMD EPYC).", "Our DFT code, DD-RSH-CAM single point (16 atoms, 30 k-points): 47 s on 16 vCPUs (AMD EPYC).", "Our DFT code, DD-RSH-CAM's screened stand-in single point with band energies (16 atoms, 30 k-points, bands at 2 k-points): 59 s on 16 vCPUs (AMD EPYC).", "Our DFT code, r²SCAN single point (16 atoms, 48 k-points): 11 s on 4 vCPUs (Intel Xeon Platinum 8488C).", "Our DFT code, HSE06 single point with band energies (16 atoms, 30 k-points, bands at 2 k-points): 37 s on 16 vCPUs (AMD EPYC).", "Our DFT code, r²SCAN single point with band energies (16 atoms, 96 k-points, bands at 4 k-points): 16 s on 4 vCPUs (AMD EPYC).", "Our DFT code, r²SCAN DFPT Γ-point phonons, permittivity and Born charges with their ground state (16 atoms, 48 k-points, further k-points of its own for the field's response): 32 s on 16 vCPUs (AMD EPYC).", "pydefect, finite-size charge corrections, 18 runs: 2 to 5 s each on 4 vCPUs (AMD EPYC), summing to 57 s.", "Its runs, timed or not, include those on the perfect crystal, and the semilocal search for the defect's structures."]}}